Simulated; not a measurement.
{"formula": "Y2Pt3Al", "space_group": "P6_3/mmc", "property": "orbital make-up of the electronic states", "method": {"name": "r²SCAN, with Löwdin's projections of the states", "program": "our DFT code", "known_error": "In our tests on 61 crystals, our DFT code and VASP agreed within 0.05 eV on a centre and 1 point on a share nine times in ten, but another choice of orbitals often changes a share by 10 to 60% of itself, and typically moves a centre by 0.1 eV, or by 0.3 for an early metal's d and 0.7 for a metal's p."}, "notes": ["Our DFT code projects the states on free atoms' orbitals, made orthogonal by Löwdin's method, and our own script averages over energy, so counts and shares are approximate.", "A shell's centre is the mean energy of the middle 80% of its filled states, over all its element's atoms, and its marks are the means around their 10% and 90% points. Its count includes its share of the bonds, so a formally empty shell has one too.", "Energies are from the Fermi level, and states are counted down to −12 eV, or −17 for Y 4d and Al 3p. A shell may have gaps between its marks, so its centre is a mean and needn't be a level. Weight in a distant band can pull a mark far out, and the centre too.", "Densities of states are of both spins, and are converged to about 5%, except beside narrow peaks and in dips. Those at the Fermi level are averaged over about 0.1 eV, so beside a steep edge they take in its tail.", "The rest of the states lies in shells that aren't named, such as most elements' outer s, or in no orbital, as between the atoms. Most metals' empty p shells aren't projected on, so their neighbours' counts and shares take in part of that weight.", "The d shell of Y is wide enough to take in part of the neighbours' states, so its weight in the filled states and at the Fermi level can be too high.", "These states are calculated without spin–orbit coupling, which would split Pt 5d."], "values": {"filled_shells": {"Y 4d": {"electrons_per_atom": 2.1, "centre_eV": -2.97, "lower_mark_eV": -6.0, "upper_mark_eV": -0.5}, "Pt 5d": {"electrons_per_atom": 8.9, "centre_eV": -3.92, "lower_mark_eV": -5.7, "upper_mark_eV": -2.1}, "Al 3p": {"electrons_per_atom": 2.4, "centre_eV": -3.48, "lower_mark_eV": -6.7, "upper_mark_eV": -0.3}}, "states_at_the_fermi_level_per_eV_per_atom": 0.45, "mean_states_per_eV_per_atom_in_ranges_from_the_fermi_level": {"−1.5 to 0 eV": 0.46, "−0.3 to 0 eV": 0.5, "0 to 0.3 eV": 0.48, "0 to 1.5 eV": 0.69}, "shares_at_the_fermi_level_percent": {"Y 4d": 37, "Al 3p": 23, "Pt 5d": 23, "the rest": 16}, "states_at_the_fermi_level_per_eV_per_atom_of_its_element": {"Y 4d": 0.51, "Pt 5d": 0.2, "Al 3p": 0.63}}, "structure": {"cell": {"a": 5.549, "c": 8.299}, "sites": [["Y", "4f", "1/3", "2/3", 0.0602], ["Pt", "6h", 0.832, 0.664, 0.25], ["Al", "2a", 0, 0, 0]], "relaxed_in": "r²SCAN", "starting_structure": "a calculated one from the Alexandria database"}, "ground_state": {"method": "r²SCAN", "program": "our DFT code", "energy_above_hull_meV_per_atom": 49, "magnetic_order": "none"}, "notes_on_the_results": {"notes": ["Within 1.5 eV of the Fermi level the density of states, per eV and atom and averaged over about 0.1 eV, is highest (1.20) at the upper end of that range. Within 1.5 eV of the Fermi level it is lowest (0.32) at −0.60 eV."]}, "run_times": {"this_property": ["Our DFT code, r²SCAN single point with density of states (12 atoms, 320 k-points, 1,568-point k-mesh for the density of states): 46 s on 16 vCPUs (Intel Xeon)."]}}